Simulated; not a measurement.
{"formula": "Ba2PaWO6", "space_group": "Fm-3m", "property": "altermagnetism and spin splitting", "method": {"name": "r²SCAN+U (U = 3 eV on W)", "program": "dft", "known_error": "Its classing of a given order agreed with a second analysis for all 137 antiferromagnets in our tests, so it is as sure as the calculated order and structure."}, "notes": ["These values belong to the calculated collinear order, which may well not be the real one, and another order would have others.", "The values leave out spin–orbit coupling.", "The remaining notes are on the crystal's structure and ground state.", "Few compounds of Pa have been made, so a missing competing phase is likelier than usual.", "The gap in r²SCAN+U may be too narrow, but a U on Mo or W can also open a gap in a crystal that is really a metal.", "The magnetic orders were compared without spin–orbit coupling, which is strong on W, and can change which is lowest.", "r²SCAN+U can choose the wrong magnetic order, or give one to a crystal that really has none."], "caution": "The crystal's structure or ground state is in some doubt; see the notes after the results.", "values": {"is_altermagnet": false, "largest_spin_moment_within_a_sphere_μB": 1.4}, "structure": {"cell": {"a": 8.565}, "sites": [["Ba", "8c", 0.25, 0.25, 0.25], ["Pa", "4a", 0, 0, 0], ["W", "4b", 0.5, 0.5, 0.5], ["O", "24e", 0.2532, 0, 0]], "relaxed_in": "r²SCAN+U (U = 3 eV on W)", "starting_structure": "a calculated one from the Alexandria database"}, "ground_state": {"method": "r²SCAN+U", "program": "dft", "energy_above_hull_meV_per_atom": 78, "magnetic_order": "antiferromagnetic"}, "notes_on_the_results": {"notes": ["In the calculated order, spins are opposed in 2/3 of the W–W pairs at 6.06 Å and in none at 8.56 Å. The real crystal's pattern can be another.", "It isn't an altermagnet, since a translation takes one spin's atoms to the other's, which makes the two spins' bands the same at every k-point. None of the orders that were searched is one.", "The remaining notes are on the crystal's structure and ground state.", "The lowest calculated mixture of competing phases rests on the fitted energy of W, with which that metal's compounds are usually off by 0.1 eV for each of its atoms, and seldom by over 0.3. Alloys and other metal-rich compounds of W are left out in r²SCAN+U, and one of them might lower the mixture."]}}